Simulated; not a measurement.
{"formula": "Sr2Ca2As2O", "space_group": "I4/mmm", "property": "band gap", "method": {"name": "HSE06, without phonons or spin–orbit coupling, but for the values that name the coupling", "program": "dft", "known_error": "In our tests on 150 semiconductors to which it gave 1 to 4 eV, HSE06 missed the measured gap by 0.3 eV on average, and was up to about 1 eV too narrow in ionic ones."}, "notes": ["In our tests on 16 gaps under 4 eV, HSE06 with the coupling was 0.2 eV narrower than measured on average, and it can be 1 eV narrower in an ionic crystal.", "Coordinates of k are in the reciprocal axes of the conventional cell."], "structure": {"cell": {"a": 4.6, "c": 16.058}, "sites": [["Sr", "4e", 0, 0, 0.1702], ["Ca", "4c", 0, 0.5, 0], ["As", "4e", 0, 0, 0.3682], ["O", "2a", 0, 0, 0]], "relaxed_in": "r²SCAN+rVV10", "starting_structure": "a calculated one, made by putting other elements into a structure from the Materials Project or the Crystallography Open Database and relaxing it with the learned potential PET-OMat"}, "values": {"band_gap_eV": 1.75, "gap_type": "indirect, but nearly direct", "valence_top_at": "Γ", "conduction_bottom_at": "zone-boundary point k = (0, 0, 1)", "least_direct_gap_eV": 1.77, "least_direct_gap_at": "zone-boundary point k = (0, 0, 1)", "band_gap_with_spin_orbit_eV": 1.67}, "ground_state": {"method": "r²SCAN+rVV10", "program": "dft", "energy_above_hull_meV_per_atom": 0, "band_gap_eV": 1.43, "magnetic_order": "none"}, "notes_on_the_results": {"notes": ["The gap with spin–orbit coupling is HSE06's, less the 0.08 eV that the coupling takes from the gap in r²SCAN on this structure."]}, "run_times": {"this_property": ["HSE06 single point with band energies (7 atoms, 147 k-points, bands at 1 k-point): 25 s on 16 vCPUs (Intel Xeon).", "r²SCAN single point, 2 runs (7 atoms): 7 s (75 k-points) and 9 s (243 k-points) on 4 vCPUs (AMD EPYC).", "r²SCAN single point with band energies, 6 runs (7 atoms, 75 k-points): from 5 s (bands at 6 k-points) to 16 s (bands at 55 k-points) on 4 vCPUs (AMD EPYC), summing to 50 s.", "r²SCAN+SOC single point with band energies (7 atoms, 75 k-points, with a search for the band edges over many further k-points): 9 s on 16 vCPUs (AMD EPYC).", "Together these used 13 vCPU-minutes.", "Of these, the runs added for a study of the band edges with spin–orbit coupling (methods run: r²SCAN, r²SCAN+SOC) used 6.8 vCPU-minutes.", "A calculation may also rest on runs that weren't added for it."]}}